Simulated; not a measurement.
{"formula": "Sr2RhSbO6", "space_group": "P2_1/c", "property": "refractive index and optical absorption", "method": {"name": "r²SCAN by independent particles, moved to HSE06's gap, without excitons, local fields, phonons or spin–orbit coupling", "program": "dft"}, "notes": ["The onsets share the error of HSE06's gap. In our tests on 13 compounds of Ru, Rh or Os without moments, to which it gave under 2.3 eV, HSE06's gap was always wider than the measured one, by 0.35 eV on average.", "Coordinates of k are in the reciprocal axes of the conventional cell."], "caution": "Some of these results are doubtful; see the notes after them.", "structure": {"cell": {"a": 5.649, "b": 5.61, "c": 9.743, "beta": 125.35}, "sites": [["Sr", "4e", 0.2438, 0.0292, 0.7491], ["Rh", "2a", 0, 0, 0], ["Sb", "2d", 0.5, 0, 0.5], ["O", "4e", 0.1867, 0.2125, 0.464], ["O", "4e", 0.253, 0.7211, 0.464], ["O", "4e", 0.3238, 0.0086, 0.255]], "relaxed_in": "r²SCAN", "starting_structure": "a calculated one from the Alexandria database"}, "values": {"refractive_index_at_long_wavelengths": 2.3, "electronic_permittivity": 5.28, "refractive_index_at_589_nm": 2.58, "refractive_index_at_589_nm_by_polarisation": {"along b": 2.56, "perpendicular to the bc plane": 2.57, "along c": 2.6}, "birefringence_at_long_wavelengths": 0.029, "birefringence_at_589_nm": 0.045, "abbe_number": null, "onset_of_direct_absorption_at_1_per_μm_eV": 2.28, "onset_above_band_gap_eV": 0.25, "onset_of_direct_absorption_at_10_per_μm_eV": 2.62, "direct_absorption_at_589_nm_per_μm": 0.34, "efficiency_of_an_ideal_solar_cell_0.5_μm_thick_by_direct_absorption_percent": 15.9}, "ground_state": {"method": "r²SCAN", "program": "dft", "energy_above_hull_meV_per_atom": 19, "magnetic_order": "none"}, "notes_on_the_results": {"notes": ["The shift to HSE06's gap, of 1.20 eV, is probably set by d or f levels. It would then be false for the other transitions, and this spectrum far from the real one.", "Every transition is moved up by 1.20 eV, which makes the least direct gap 2.03 eV, as in HSE06. That is also its band gap.", "The transition across r²SCAN's least direct gap, at the zone-boundary point k = (0.5, 0.5, −0.5), is forbidden or nearly so: its Kane energy 2|p|²/m is under 0.01 eV. The first transition at that point whose mean Kane energy is 1 eV or more lies 2.46 eV higher.", "Some polarisation reaches 1 per μm at 2.21 eV, and at 2.39 eV all of them do, a spread of 0.18 eV. The first polarisation lies at 23° from c and the last at 19° from a, 83° apart.", "Up to 9 eV, the mean ε₂, smoothed, has 5 peaks, of which the lowest in energy and the most prominent are 5.4 at 2.8 eV, 2.3 at 4.0 eV, 4.2 at 5.2 eV and 5.1 at 6.4 eV.", "Light of 589 nm lies above the direct gap, so the index there is the real part of a complex one, which we haven't tested and which can change fast with the wavelength. The mean index rises by 0.5468 from 656 to 486 nm, for an Abbe number of 2.9, which doesn't count, since the crystal absorbs at or near those wavelengths.", "Sunlight (AM1.5G) offers 13.9 mA/cm² above the band gap of 2.03 eV, of which a film 500 nm thick on a mirror, with no reflection at its front, absorbs 10.1. With only the radiative loss of a perfect absorber with that gap, a film's efficiency would be 15.9%. That is as uncertain as the absorption near the edge.", "The shift exceeds the gap that it corrects, so the strength of the absorption near the edge is uncertain. If p, d or f levels of Sb form a band edge, spin–orbit coupling mixes them, which can brighten a weak or forbidden transition, though not one that parity forbids, and can shrink the spread between polarisations.", "The remaining notes are on the crystal's structure and ground state.", "In our tests on compounds of Rh, Ir, Pd, Pt or Au with oxygen or a halogen, so narrow a gap in r²SCAN was typically 45 to 65% narrower than HSE06's, which may itself be too wide."], "on_the_method": {"known_error": "In our test on pyrite, in which so large a shift was set by d levels, this method put the edge of absorption over 1 eV too high."}}, "run_times": {"this_property": ["HSE06 single point with band energies (20 atoms, 75 k-points, bands at 7 k-points): 65 s on 16 vCPUs (AMD EPYC).", "r²SCAN single point with independent-particle optics, 2 runs (20 atoms, 140 k-points): 13 s (1 k-point for the optics, 56 empty bands) and 6.1 min (87 empty bands) on 16 vCPUs (AMD EPYC).", "Together these used 2.0 vCPU-hours."]}}